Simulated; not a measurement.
{"formula": "Y2Cu3Ga4Al", "space_group": "P-4m2", "property": "optical response and colour of a metal", "method": {"name": "r²SCAN", "program": "dft", "known_error": "In our tests on 21 metals, its reflectance near 633 nm missed the measured one by 4 percentage points in the median, but by 19 to 28 in copper, TiN and AuAl₂, and in an earlier test by 38 in VN."}, "notes": ["The spectrum is that of independent particles, without local fields or spin–orbit coupling. The free electrons' damping isn't calculated, but taken as 0.1 eV. The transitions between bands are smeared by 0.1 eV, and their lifetimes, which would smooth peaks and dips, are left out.", "A reflectance is a flat surface's at normal incidence, and the colour is that of its mirror reflection in daylight. They and ε are means over polarisations. The film is free-standing and has that mean ε, and the sunlight is AM1.5G. The sphere is far smaller than the wavelength, and a value for a range is a mean over photon energy. The dip is the lowest clear local minimum from 390 to 750 nm, and its place is only rough.", "r²SCAN puts the filled d bands of Cu too high, so any transitions from them begin too low, in a true metal by some tenths of an eV.", "The lowest plasmon is taken as the first energy at which ε₁ rises through zero with an ε₂ under 2, or under 5 if that zero is sharp. The strongest peak of energy loss can lie far higher. Over 8 eV ε₁ often grazes zero, so the plasmon can be many eV wide, and another zero could have counted. Its energy hasn't been tested against measurement."], "values": {"unscreened_plasma_energy_of_free_electrons_eV": 5.39, "least_unscreened_plasma_energy_over_polarisations_eV": 4.7, "polarisation_of_plasmon_and_onset": "across c", "lowest_plasmon_eV": 14.26, "interband_onset_eV": null, "reflectance_percent": {"450 nm": 48, "550 nm": 52, "633 nm": 50, "650 nm": 49}, "permittivity_at_633_nm": {"ε1": 1.1, "ε2": 17}, "dip_in_reflectance": {"wavelength_nm": 400, "reflectance_percent": 45}, "interband_ε2": {"0.5 eV": 55, "0.75 eV": 32, "1 eV": 21, "1.25 eV": 18, "1.5 eV": 18, "2 eV": 17, "3 eV": 12, "5 eV": 8.1}, "colour_CIELAB": {"L*": 77, "a*": -1, "b*": 3, "C*": 3}, "sunlight_absorbed_by_an_opaque_piece_percent": 40, "daylight_through_a_10_nm_film_percent": 27, "width_of_hyperbolic_range_eV": 0.0, "absorption_of_a_small_sphere_in_water_um2_per_um3": {"400 to 700 nm": 17, "700 to 1350 nm": 7.0}, "mean_interband_ε2_from_800_to_2500_nm": 26}, "structure": {"cell": {"a": 4.045, "c": 10.488}, "sites": [["Y", "2g", 0, 0.5, 0.256], ["Cu", "1a", 0, 0, 0], ["Cu", "2g", 0, 0.5, 0.6316], ["Ga", "1c", 0.5, 0.5, 0.5], ["Ga", "1d", 0, 0, 0.5], ["Ga", "2g", 0, 0.5, 0.8553], ["Al", "1b", 0.5, 0.5, 0]], "relaxed_in": "r²SCAN", "starting_structure": "a calculated one from the Alexandria database"}, "ground_state": {"method": "r²SCAN", "program": "dft", "energy_above_hull_meV_per_atom": 16, "magnetic_order": "none"}, "notes_on_the_results": {"notes": ["The free electrons' plasma energy is 5.39 eV (5.7 across c and 4.7 along c). The plasmon is given for light polarised across c, where the crystal conducts best. That polarisation's ε₁ first rises through zero at 1.83 eV, but with an ε₂ of 15 that is too damped to count as a plasmon. The lowest zero that is sharp, or has little loss, is the plasmon at 14.26 eV.", "For light polarised across c, the ε₂ of the transitions between bands is already over 1 at 0.3 eV, the lowest energy that is looked at, so no onset is given. A clear window, in which it stays under 1 just above the plasmon, is looked for only where the plasmon lies under 5 eV.", "At 633 nm, by axis, ε is 1.8 + 18i across c and −0.34 + 15i along c.", "The absorption of a small sphere of it in water has no strong, clear peak between 0.5 and 5 eV, but rises to 65 μm² per μm³ by 5 eV. The sphere's plasmon needs ε₁ near −3.5 and a small ε₂.", "From 2.12 eV to 2.96 eV, ε₁ is negative for one polarisation and positive for another, and that is the widest of several such stretches. But to count as hyperbolic it has to be larger in size than ε₂ in both, and no such range is 0.05 eV wide. Within that stretch it comes nearest at 2.72 eV, where ε is −2.0 + 13i across c and 1.5 + 14i along c."]}, "run_times": {"this_property": ["r²SCAN single point with independent-particle optics (10 atoms, 384 k-points, 192-point k-mesh for the optics, 131 bands, k·p interpolation between the k-points): 1.8 min on 4 vCPUs (AMD EPYC)."]}}